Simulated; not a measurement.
{"formula": "KNaHgBr4", "space_group": "P2_1/m", "property": "electric field gradients and quadrupole couplings", "method": {"name": "r²SCAN+rVV10", "program": "dft", "known_error": "These runs use's own PAW data, which differ from the ground state's."}, "notes": ["The gradients are for atoms at rest. Vzz is the tensor's principal value of largest size. A coupling is the size of eQVzz/h, for the isotope's tabulated quadrupole moment Q (Stone, IAEA, INDC(NDS)-0833, 2021). A site's number counts its element's sites in the structure's order.", "Spin–orbit coupling is left out, which can move the gradients at and beside Hg. In our tests it moved some heavy elements' by next to nothing, and Bi's in Bi₂Se₃ by over half.", "We haven't compared a gradient at Hg with measurement, so the known error doesn't cover it.", "The remaining notes are on the crystal's structure and ground state.", "The gap of a halide in r²SCAN+rVV10 is typically 25 to 35% too narrow, by our tests."], "values": {"sites": {"K": {"Vzz_1e21_V_per_m2": -1.01, "asymmetry": 0.2, "isotope": "39K", "quadrupole_coupling_size_MHz": 1.48, "highest_NQR_line_MHz": 0.744}, "Na": {"Vzz_1e21_V_per_m2": -0.61, "asymmetry": 0.16, "isotope": "23Na", "quadrupole_coupling_size_MHz": 1.54, "highest_NQR_line_MHz": 0.771}, "Hg": {"Vzz_1e21_V_per_m2": 10.2, "asymmetry": 0.59, "Vzz_axis": "along b", "isotope": "201Hg", "quadrupole_coupling_size_MHz": 95.1, "highest_NQR_line_MHz": 50.2}, "Br1": {"Vzz_1e21_V_per_m2": 32.5, "asymmetry": 0.11, "isotope": "79Br", "quadrupole_coupling_size_MHz": 242, "highest_NQR_line_MHz": 121}, "Br2": {"Vzz_1e21_V_per_m2": 30.5, "asymmetry": 0.12, "isotope": "79Br", "quadrupole_coupling_size_MHz": 228, "highest_NQR_line_MHz": 114}, "Br3": {"Vzz_1e21_V_per_m2": 23.3, "asymmetry": 0.06, "isotope": "79Br", "quadrupole_coupling_size_MHz": 174, "highest_NQR_line_MHz": 86.9}}}, "structure": {"cell": {"a": 7.178, "b": 7.431, "c": 8.65, "beta": 105.71}, "sites": [["K", "2e", 0.2074, 0.25, 0.0449], ["Na", "2e", 0.2216, 0.25, 0.5615], ["Hg", "2e", 0.7575, 0.25, 0.6674], ["Br", "2e", 0.5152, 0.25, 0.3854], ["Br", "2e", 0.5665, 0.25, 0.8851], ["Br", "4f", 0.0215, 0.5112, 0.7287]], "relaxed_in": "r²SCAN+rVV10", "starting_structure": "a calculated one from the Alexandria database"}, "ground_state": {"method": "r²SCAN+rVV10", "program": "dft", "energy_above_hull_meV_per_atom": 57, "magnetic_order": "none"}, "run_times": {"this_property": ["r²SCAN+rVV10 single point with electric field gradients (14 atoms, 90 k-points): 60 s on 4 vCPUs (Intel Xeon)."]}}